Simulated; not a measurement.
{"material": "amorphous Si₁O₀.₄₄N₁.₀₄ on monolayer MoS₂", "family": "amorphous insulators on monolayer channels", "design": {"channel": "MoS2", "host": "Si", "guest": null, "share": 0.5, "nitrogen": 0.7}, "what": "one periodic stack of amorphous Si₁O₀.₄₄N₁.₀₄ and monolayer MoS₂, with two interfaces", "formula": "Mo12H8N60O26S24Si56", "method": "A stack is periodic, with one perfect trigonal prismatic sheet of 12 formula units between the two faces of a film of the insulator. The film was melted and quenched alone by the learned potential PET-MAD, with every mass set to 25 u, and four hydrogens on each face, which extra anions balance (two H₂O in an oxide). Restraints kept it within 21 Å, the anions apart, and each hydrogen on an anion near its face. That potential, with D3's dispersion, laid the sheet on the film and set the stack's height. Then r²SCAN+rVV10 relaxed its atoms for up to about eight steps at Γ, and r²SCAN at one other k-point lined up the sheet and the film's middle by the potentials at their atoms. The insulator's edges are medians over 5 cells of the glass alone, which PET-MAD quenched and r²SCAN relaxed. They are from PBE0 with 1/ε∞ of exact exchange, in one snapshot of PET-MAD's zero-point and 300 K vibrations. The sheet is cut from the 2H crystal, as r²SCAN+rVV10 relaxes that. Its edges are the free sheet's in HSE06, each moved as spin–orbit coupling moves r²SCAN's. The code is our DFT code, but for the crystal, the spin–orbit shifts and the glass's ε∞, which are VASP's.", "check_against_measurements": {"summary": "This method failed its check, against 20 barriers for holes by photoemission on MoS₂ and WS₂ of one or more layers. A change of insulator was 1.31 eV off (root mean square), where 0.5 was allowed and predicting no change gives 1.28. The values were 1.0 eV off, and the worst, one each of TiO₂ and ZnO, 2.5 eV. Three changes of channel on silica were 0.95 eV off, against 0.57. Six conduction edges by internal photoemission were from 0.4 eV too low to 1.4 eV too high. These figures are from before hydrogen was tethered to the anions in the melt. The channel's gap, which the barrier for electrons subtracts, is unchecked, as are the density, the permittivity and the bonds.", "properties": {}}, "caveats": ["The barriers rest on the dipoles of the film's faces, which the potential and the assumed amount of hydrogen set, and the standard errors leave that out. The potential feels no long-range field, and nothing keeps a film unpolarised. So a stack's barriers are for the film's middle, between faces whose own can differ by 2 eV. An insulator that is grown on a sheet may meet it quite differently, and its screening of the sheet's gap isn't included.", "A stack has a gap if r²SCAN gives it over 0.3 eV at its one k-point. The others are averaged in, and the mean is unsound if they are the majority.", "By our own rule, a cell is partly crystallised if its cations' strongest Bragg peak is over half a perfect crystal's. Glassy ones have 0.15 to 0.4 of it, and some lie between.", "The hybrid's gaps of these glasses can miss those of real films by about 2 eV either way. Silica's is 9.9 eV against a measured 8.9 (Afanas'ev and Stesmans, 2000).", "The quick quench leaves defects in some films, such as molecules of water, or silicon with under four anions."], "this_stack": {"electron_barrier_ev": null, "hole_barrier_ev": null, "r2scan_gap_at_one_k_point_ev": 0.192}, "mean_of_all_stacks": {"electron_barrier_ev": null, "hole_barrier_ev": null, "percent_with_a_gap": 43.75}, "partly_crystallised": false, "strongest_bragg_peak_of_the_cations": 0.21, "closest_pair_across_without_hydrogen": {"atoms": "S–Si", "angstrom": 2.46}, "hydrogens_on_no_anion": 0, "oxygens_with_two_or_more_hydrogens": 0, "silicons_with_under_four_anions": 5, "quench_ps": 13.8, "structure_from_learned_potential": {"lattice_angstrom": [[11.0, 0.0, 0.0], [-5.5, 9.526, 0.0], [0.0, 0.0, 25.825]], "sites_fractional": [["Mo", 0.1541, 0.6448, 0.0646], ["S", 0.8227, 0.3151, 0.0005], ["S", 0.8222, 0.306, 0.1186], ["Mo", 0.3226, 0.9784, 0.0615], ["S", 0.9889, 0.6457, 0.0041], ["S", 0.983, 0.6395, 0.1277], ["Mo", 0.1561, 0.1472, 0.0602], ["S", 0.8239, 0.8103, 0.0028], ["S", 0.8213, 0.8148, 0.1231], ["Mo", 0.3228, 0.4785, 0.0615], ["S", 0.9881, 0.1448, 0.9997], ["S", 0.9889, 0.1459, 0.1203], ["Mo", 0.4889, 0.8127, 0.0623], ["S", 0.1576, 0.4839, 0.002], ["S", 0.1556, 0.4748, 0.122], ["Mo", 0.4879, 0.3114, 0.0607], ["S", 0.1522, 0.9742, 0.0023], ["S", 0.1584, 0.9844, 0.1204], ["Mo", 0.6561, 0.6451, 0.063], ["S", 0.3233, 0.3138, 0.0003], ["S", 0.3222, 0.3116, 0.121], ["Mo", 0.8212, 0.9788, 0.061], ["S", 0.4918, 0.6475, 0.0033], ["S", 0.4873, 0.6444, 0.1224], ["Mo", 0.6537, 0.1442, 0.0593], ["S", 0.3192, 0.8086, 0.0027], ["S", 0.324, 0.8147, 0.1234], ["Mo", 0.8209, 0.478, 0.0631], ["S", 0.4859, 0.1438, 0.0002], ["S", 0.4902, 0.1463, 0.1207], ["Mo", 0.9877, 0.8103, 0.0644], ["S", 0.657, 0.4799, 0.002], ["S", 0.651, 0.4756, 0.1222], ["Mo", 0.9905, 0.3122, 0.0599], ["S", 0.6537, 0.9762, 0.0002], ["S", 0.6561, 0.983, 0.1205], ["N", 0.8801, 0.988, 0.3877], ["O", 0.7945, 0.0279, 0.6316], ["N", 0.8595, 0.6975, 0.5326], ["Si", 0.7119, 0.5323, 0.5152], ["N", 0.1139, 0.8691, 0.2354], ["N", 0.1944, 0.441, 0.3939], ["N", 0.5611, 0.7956, 0.6581], ["Si", 0.8007, 0.8724, 0.3406], ["Si", 0.4453, 0.8568, 0.5286], ["N", 0.1534, 0.0384, 0.4212], ["Si", 0.5193, 0.5302, 0.4326], ["N", 0.3976, 0.0782, 0.4659], ["N", 0.1113, 0.5986, 0.3426], ["Si", 0.3944, 0.0931, 0.8003], ["N", 0.7456, 0.2847, 0.711], ["O", 0.1301, 0.8986, 0.5074], ["Si", 0.8723, 0.6992, 0.6012], ["Si", 0.1177, 0.6723, 0.6348], ["Si", 0.3897, 0.3564, 0.5343], ["N", 0.0795, 0.0715, 0.6315], ["Si", 0.2336, 0.0531, 0.4807], ["O", 0.3351, 0.5724, 0.6969], ["N", 0.28, 0.6147, 0.8124], ["N", 0.3782, 0.422, 0.4717], ["N", 0.566, 0.1054, 0.7965], ["N", 0.9035, 0.3959, 0.4078], ["N", 0.5555, 0.5439, 0.6629], ["Si", 0.0248, 0.077, 0.4173], ["N", 0.5615, 0.458, 0.5544], ["O", 0.388, 0.0684, 0.2894], ["Si", 0.951, 0.1059, 0.6114], ["Si", 0.6669, 0.7233, 0.6674], ["N", 0.2522, 0.8592, 0.4021], ["O", 0.2865, 0.3567, 0.5801], ["O", 0.7378, 0.766, 0.7233], ["Si", 0.2104, 0.3839, 0.4532], ["Si", 0.9681, 0.8114, 0.2768], ["N", 0.2945, 0.7986, 0.2935], ["N", 0.8101, 0.2941, 0.6078], ["Si", 0.8197, 0.5769, 0.7978], ["N", 0.0746, 0.2107, 0.4568], ["N", 0.0476, 0.2824, 0.6313], ["N", 0.3098, 0.2995, 0.6781], ["N", 0.4937, 0.8994, 0.4615], ["N", 0.6156, 0.7201, 0.4376], ["Si", 0.0031, 0.739, 0.4932], ["N", 0.4633, 0.8463, 0.8408], ["Si", 0.449, 0.6773, 0.8411], ["Si", 0.4059, 0.4723, 0.6997], ["Si", 0.1871, 0.6211, 0.2816], ["O", 0.5953, 0.1841, 0.5463], ["O", 0.5218, 0.0535, 0.3743], ["O", 0.8755, 0.5561, 0.7412], ["N", 0.7949, 0.4115, 0.2189], ["N", 0.9974, 0.3924, 0.7674], ["Si", 0.724, 0.4393, 0.2743], ["O", 0.7221, 0.9463, 0.7843], ["Si", 0.6683, 0.2278, 0.6505], ["O", 0.0889, 0.5756, 0.23], ["Si", 0.9421, 0.5725, 0.2171], ["Si", 0.9056, 0.4336, 0.4688], ["O", 0.327, 0.6917, 0.5261], ["Si", 0.1603, 0.344, 0.2848], ["Si", 0.9887, 0.3968, 0.6214], ["N", 0.13, 0.6988, 0.7718], ["N", 0.388, 0.2281, 0.833], ["N", 0.5592, 0.0442, 0.6435], ["Si", 0.001, 0.2463, 0.5087], ["Si", 0.419, 0.9777, 0.4245], ["Si", 0.8265, 0.2304, 0.2926], ["N", 0.4531, 0.2138, 0.7439], ["N", 0.4046, 0.578, 0.8964], ["N", 0.2743, 0.5255, 0.2903], ["N", 0.6963, 0.2774, 0.3068], ["N", 0.5477, 0.2866, 0.643], ["N", 0.374, 0.9465, 0.5605], ["N", 0.0516, 0.6097, 0.4882], ["N", 0.2932, 0.7774, 0.6508], ["N", 0.4366, 0.8459, 0.7444], ["N", 0.8706, 0.8922, 0.2786], ["Si", 0.7352, 0.7948, 0.7855], ["O", 0.4209, 0.447, 0.7612], ["Si", 0.5196, 0.7913, 0.4233], ["Si", 0.5718, 0.9449, 0.7915], ["N", 0.2996, 0.0381, 0.6552], ["Si", 0.2608, 0.7487, 0.3593], ["N", 0.8713, 0.6248, 0.2665], ["Si", 0.1937, 0.2603, 0.6294], ["O", 0.6631, 0.8784, 0.3193], ["N", 0.3207, 0.1749, 0.5318], ["N", 0.0929, 0.5497, 0.5879], ["Si", 0.1167, 0.9477, 0.6585], ["N", 0.2557, 0.9315, 0.803], ["Si", 0.4065, 0.7463, 0.6909], ["Si", 0.3102, 0.7928, 0.7964], ["N", 0.1428, 0.4203, 0.5067], ["O", 0.6364, 0.835, 0.2153], ["O", 0.7676, 0.715, 0.3587], ["O", 0.2773, 0.2976, 0.3054], ["N", 0.8938, 0.7625, 0.7986], ["N", 0.6733, 0.538, 0.4489], ["N", 0.7856, 0.5359, 0.6203], ["Si", 0.6143, 0.4582, 0.6214], ["O", 0.0101, 0.5081, 0.672], ["O", 0.4699, 0.2595, 0.3576], ["N", 0.0478, 0.7824, 0.6261], ["Si", 0.522, 0.16, 0.33], ["O", 0.7934, 0.7841, 0.6239], ["Si", 0.6281, 0.9422, 0.622], ["Si", 0.3792, 0.9531, 0.6286], ["Si", 0.0367, 0.4347, 0.3708], ["Si", 0.2375, 0.9171, 0.2848], ["O", 0.0786, 0.909, 0.7199], ["N", 0.657, 0.4166, 0.7916], ["Si", 0.1018, 0.8738, 0.3931], ["O", 0.9611, 0.1168, 0.5484], ["N", 0.4606, 0.4993, 0.3682], ["Si", 0.7763, 0.7008, 0.4212], ["Si", 0.4353, 0.1074, 0.5303], ["O", 0.5873, 0.8953, 0.5608], ["Si", 0.74, 0.9356, 0.2607], ["Si", 0.7611, 0.2928, 0.5443], ["N", 0.5964, 0.6809, 0.819], ["O", 0.5714, 0.4315, 0.2819], ["Si", 0.4815, 0.3585, 0.789], ["Si", 0.121, 0.5436, 0.7879], ["Si", 0.6333, 0.2587, 0.7613], ["N", 0.7919, 0.1047, 0.2521], ["Si", 0.3367, 0.5463, 0.355], ["N", 0.7765, 0.4261, 0.5084], ["Si", 0.442, 0.3703, 0.3262], ["Si", 0.9075, 0.4321, 0.7263], ["N", 0.9971, 0.3211, 0.3157], ["O", 0.109, 0.2716, 0.2288], ["Si", 0.1585, 0.5754, 0.5264], ["N", 0.091, 0.8736, 0.3278], ["N", 0.3936, 0.7146, 0.3786], ["N", 0.9527, 0.7599, 0.4308], ["O", 0.8854, 0.5411, 0.8493], ["Si", 0.0785, 0.8259, 0.7737], ["Si", 0.398, 0.2053, 0.6798], ["N", 0.8686, 0.2742, 0.5035], ["H", 0.7645, 0.3185, 0.2015], ["H", 0.0077, 0.21, 0.2255], ["H", 0.5986, 0.736, 0.2205], ["H", 0.1271, 0.9119, 0.1998], ["H", 0.4666, 0.5403, 0.908], ["H", 0.3033, 0.5147, 0.9061], ["H", 0.947, 0.6246, 0.8685], ["H", 0.3801, 0.2359, 0.8716]]}, "structure_after_r2scan": {"lattice_angstrom": [[11.0, 0.0, 0.0], [-5.5, 9.526, 0.0], [0.0, 0.0, 25.825]], "sites_fractional": [["Mo", 0.1554, 0.6394, 0.063], ["S", 0.8227, 0.3097, 0.9984], ["S", 0.8211, 0.2995, 0.1178], ["Mo", 0.3215, 0.9724, 0.0598], ["S", 0.9885, 0.6401, 0.0032], ["S", 0.983, 0.6353, 0.1262], ["Mo", 0.1549, 0.1412, 0.0588], ["S", 0.8232, 0.805, 0.0006], ["S", 0.8208, 0.8098, 0.1219], ["Mo", 0.3234, 0.4747, 0.0598], ["S", 0.9877, 0.1393, 0.998], ["S", 0.9882, 0.14, 0.1192], ["Mo", 0.4886, 0.8068, 0.0606], ["S", 0.1575, 0.4782, 0.9998], ["S", 0.1559, 0.4694, 0.1207], ["Mo", 0.4878, 0.3062, 0.0592], ["S", 0.1519, 0.9695, 0.9999], ["S", 0.1585, 0.9795, 0.1194], ["Mo", 0.6558, 0.6406, 0.0616], ["S", 0.3223, 0.3084, 0.9986], ["S", 0.3217, 0.3064, 0.1197], ["Mo", 0.8213, 0.9734, 0.0593], ["S", 0.4923, 0.6425, 0.001], ["S", 0.4875, 0.6396, 0.1215], ["Mo", 0.654, 0.139, 0.0575], ["S", 0.3191, 0.8029, 0.0004], ["S", 0.3243, 0.809, 0.1219], ["Mo", 0.8198, 0.4713, 0.0617], ["S", 0.4855, 0.1385, 0.9981], ["S", 0.4897, 0.14, 0.1195], ["Mo", 0.9875, 0.8068, 0.0627], ["S", 0.657, 0.475, 0.0001], ["S", 0.6507, 0.4701, 0.121], ["Mo", 0.9899, 0.3067, 0.0586], ["S", 0.6536, 0.9706, 0.9982], ["S", 0.6558, 0.9771, 0.1189], ["N", 0.8809, 0.9892, 0.3868], ["O", 0.7953, 0.0294, 0.6315], ["N", 0.8602, 0.7001, 0.533], ["Si", 0.7119, 0.5344, 0.516], ["N", 0.1152, 0.8687, 0.2355], ["N", 0.1942, 0.44, 0.3938], ["N", 0.5623, 0.7987, 0.6592], ["Si", 0.8009, 0.8735, 0.34], ["Si", 0.4444, 0.8591, 0.5297], ["N", 0.1532, 0.0399, 0.4208], ["Si", 0.5195, 0.5301, 0.4329], ["N", 0.398, 0.0802, 0.4661], ["N", 0.113, 0.5985, 0.3425], ["Si", 0.3942, 0.0947, 0.8009], ["N", 0.7454, 0.2877, 0.7116], ["O", 0.1307, 0.8998, 0.5064], ["Si", 0.8726, 0.7008, 0.6019], ["Si", 0.1189, 0.6751, 0.6355], ["Si", 0.3895, 0.3591, 0.535], ["N", 0.0801, 0.0744, 0.6325], ["Si", 0.2336, 0.055, 0.4802], ["O", 0.3363, 0.5754, 0.698], ["N", 0.2797, 0.6156, 0.8137], ["N", 0.3781, 0.4242, 0.4719], ["N", 0.5657, 0.1064, 0.7973], ["N", 0.9029, 0.3974, 0.4072], ["N", 0.5556, 0.5455, 0.6633], ["Si", 0.0241, 0.0781, 0.4175], ["N", 0.5609, 0.4603, 0.5547], ["O", 0.3882, 0.0686, 0.2903], ["Si", 0.9519, 0.108, 0.6115], ["Si", 0.6663, 0.7245, 0.6687], ["N", 0.2535, 0.8614, 0.4018], ["O", 0.2877, 0.3594, 0.5812], ["O", 0.7291, 0.7612, 0.7259], ["Si", 0.2099, 0.3848, 0.4537], ["Si", 0.9692, 0.8127, 0.2771], ["N", 0.2951, 0.7984, 0.2936], ["N", 0.8097, 0.2966, 0.608], ["Si", 0.8186, 0.5786, 0.7985], ["N", 0.0733, 0.2114, 0.457], ["N", 0.0478, 0.2849, 0.6308], ["N", 0.3092, 0.3016, 0.6796], ["N", 0.4933, 0.8998, 0.4624], ["N", 0.6184, 0.7225, 0.4361], ["Si", 0.0025, 0.7401, 0.4933], ["N", 0.4624, 0.8484, 0.843], ["Si", 0.4482, 0.68, 0.843], ["Si", 0.4068, 0.4748, 0.7004], ["Si", 0.1898, 0.6214, 0.2819], ["O", 0.5945, 0.1885, 0.5465], ["O", 0.5235, 0.0546, 0.3747], ["O", 0.8768, 0.5601, 0.742], ["N", 0.7961, 0.4133, 0.218], ["N", 0.9952, 0.3951, 0.7692], ["Si", 0.7243, 0.4386, 0.2742], ["O", 0.7217, 0.9462, 0.7871], ["Si", 0.6677, 0.2301, 0.651], ["O", 0.0917, 0.5758, 0.2297], ["Si", 0.9451, 0.573, 0.2185], ["Si", 0.9047, 0.4344, 0.4687], ["O", 0.3262, 0.694, 0.5264], ["Si", 0.1614, 0.3436, 0.2848], ["Si", 0.9879, 0.3993, 0.6217], ["N", 0.1313, 0.7017, 0.7727], ["N", 0.3867, 0.2303, 0.8335], ["N", 0.5597, 0.0467, 0.6438], ["Si", 0.0003, 0.2475, 0.5092], ["Si", 0.4203, 0.9796, 0.4251], ["Si", 0.8281, 0.2297, 0.293], ["N", 0.4541, 0.2164, 0.7447], ["N", 0.3958, 0.5731, 0.8979], ["N", 0.275, 0.5246, 0.2901], ["N", 0.6967, 0.2765, 0.3056], ["N", 0.5469, 0.2885, 0.6434], ["N", 0.3734, 0.9494, 0.561], ["N", 0.0514, 0.6107, 0.4878], ["N", 0.294, 0.7799, 0.6518], ["N", 0.4377, 0.8469, 0.7462], ["N", 0.8731, 0.8947, 0.278], ["Si", 0.7337, 0.7949, 0.788], ["O", 0.4254, 0.4528, 0.762], ["Si", 0.5197, 0.7919, 0.4245], ["Si", 0.5718, 0.9467, 0.7934], ["N", 0.2991, 0.0401, 0.6562], ["Si", 0.2618, 0.7492, 0.3599], ["N", 0.8723, 0.6255, 0.2664], ["Si", 0.1943, 0.2628, 0.6305], ["O", 0.6653, 0.8819, 0.3174], ["N", 0.3192, 0.1776, 0.5309], ["N", 0.0931, 0.5529, 0.5884], ["Si", 0.1164, 0.9493, 0.6594], ["N", 0.2545, 0.9337, 0.8037], ["Si", 0.4079, 0.7493, 0.692], ["Si", 0.31, 0.7945, 0.7976], ["N", 0.1421, 0.4215, 0.507], ["O", 0.6419, 0.8369, 0.2135], ["O", 0.7687, 0.7166, 0.3579], ["O", 0.2785, 0.2969, 0.3049], ["N", 0.8923, 0.7643, 0.7998], ["N", 0.6736, 0.5395, 0.4492], ["N", 0.7852, 0.5362, 0.6193], ["Si", 0.6141, 0.4601, 0.6218], ["O", 0.0102, 0.5086, 0.6729], ["O", 0.4719, 0.2606, 0.358], ["N", 0.0481, 0.7843, 0.6268], ["Si", 0.5232, 0.1605, 0.3305], ["O", 0.7952, 0.7853, 0.6262], ["Si", 0.6286, 0.9446, 0.6229], ["Si", 0.3794, 0.9558, 0.6294], ["Si", 0.0372, 0.4345, 0.3712], ["Si", 0.2385, 0.9169, 0.2853], ["O", 0.077, 0.9102, 0.7208], ["N", 0.6574, 0.4185, 0.7924], ["Si", 0.1019, 0.8745, 0.3935], ["O", 0.9598, 0.1169, 0.5483], ["N", 0.4607, 0.4987, 0.3682], ["Si", 0.7754, 0.7018, 0.4208], ["Si", 0.4344, 0.1102, 0.5308], ["O", 0.5858, 0.8953, 0.5617], ["Si", 0.7439, 0.9384, 0.2594], ["Si", 0.7608, 0.2954, 0.5446], ["N", 0.5973, 0.6829, 0.8237], ["O", 0.5721, 0.4313, 0.2818], ["Si", 0.4821, 0.3606, 0.7895], ["Si", 0.1219, 0.5459, 0.7884], ["Si", 0.6339, 0.2602, 0.7622], ["N", 0.7956, 0.1077, 0.2508], ["Si", 0.337, 0.5463, 0.3553], ["N", 0.7758, 0.4278, 0.5081], ["Si", 0.4428, 0.3704, 0.3264], ["Si", 0.9071, 0.4347, 0.7271], ["N", 0.9989, 0.3216, 0.3155], ["O", 0.109, 0.2714, 0.2287], ["Si", 0.158, 0.5769, 0.5268], ["N", 0.092, 0.8736, 0.3278], ["N", 0.3938, 0.7145, 0.3793], ["N", 0.9517, 0.7609, 0.4307], ["O", 0.8847, 0.5447, 0.8507], ["Si", 0.0777, 0.8279, 0.7746], ["Si", 0.3979, 0.2078, 0.6804], ["N", 0.8679, 0.2758, 0.5034], ["H", 0.7717, 0.3197, 0.2024], ["H", 0.0069, 0.2115, 0.2262], ["H", 0.5973, 0.7381, 0.2211], ["H", 0.1291, 0.9141, 0.2003], ["H", 0.4583, 0.5321, 0.905], ["H", 0.2937, 0.4975, 0.8986], ["H", 0.9437, 0.6296, 0.8696], ["H", 0.3737, 0.2368, 0.8718]]}, "definitions": "The barrier for holes is the channel's valence edge less the insulator's, and that for electrons is the insulator's conduction edge less the channel's. By our own rule, the glass's valence edge passes over one filled level for every 20 anions, which in oxides usually puts it 0.2 to 0.7 eV under the highest, and with nitrogen can put it further. Its conduction edge passes over up to as many empty levels that are spread over fewer than ten atoms.", "notes_on_the_results": {"why_null": "Most of this design's stacks have no gap, so charge can cross their interfaces and pin the line-up. The mean barriers are left null, as are those of each stack with no gap."}, "run_times": ["r²SCAN and HSE06 on the channel in our DFT code, 2 runs (3 to 12 atoms): 8 to 30 s each on 16 vCPUs (AMD EPYC, Intel Xeon).", "melt, quench and vibrations of the glass with PET-MAD, 6 runs (129 atoms): 2,822 to 3,154 s each on 4 vCPUs (AMD EPYC).", "r²SCAN relaxation of the glass in our DFT code, 5 runs (129 atoms): 83 to 142 s each on 16 vCPUs (AMD EPYC, Intel Xeon).", "levels of the glass in our DFT code, once with HSE06 and twice with dielectric-dependent PBE0, 5 runs (129 atoms): 141 to 441 s each on 16 vCPUs (AMD EPYC, Intel Xeon).", "r²SCAN relaxation of the glass in our DFT code, with no result: 363 s on 16 vCPUs (Intel Xeon).", "melt and quench of the film with PET-MAD, 16 runs (150 atoms): 1,749 to 3,215 s each on 4 vCPUs (AMD EPYC).", "relaxation of the sheet on the film with PET-MAD and D3, 16 runs (186 atoms): 266 to 916 s each on 4 vCPUs (AMD EPYC, Intel Xeon).", "r²SCAN+rVV10 relaxation of the stack in our DFT code, 16 runs (186 atoms): 59 to 168 s each on 16 vCPUs (AMD EPYC)."]}